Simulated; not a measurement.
{"formula": "Zr6Rh5Pt", "space_group": "Immm", "property": "optical response and colour of a metal", "method": {"name": "r²SCAN", "program": "dft", "known_error": "In our tests on 21 metals, its reflectance near 633 nm missed the measured one by 4 percentage points in the median, but by 19 to 28 in copper, TiN and AuAl₂, and in an earlier test by 38 in VN."}, "notes": ["The spectrum is that of independent particles, without local fields or spin–orbit coupling. The free electrons' damping isn't calculated, but taken as 0.1 eV. The transitions between bands are smeared by 0.1 eV, and their lifetimes, which would smooth peaks and dips, are left out.", "A reflectance is a flat surface's at normal incidence, and the colour is that of its mirror reflection in daylight. They and ε are means over polarisations. The film is free-standing and has that mean ε, and the sunlight is AM1.5G. The sphere is far smaller than the wavelength, and a value for a range is a mean over photon energy. The dip is the lowest clear local minimum from 390 to 750 nm, and its place is only rough.", "The lowest plasmon is taken as the first energy at which ε₁ rises through zero with an ε₂ under 2, or under 5 if that zero is sharp. The strongest peak of energy loss can lie far higher. Over 8 eV ε₁ often grazes zero, so the plasmon can be many eV wide, and another zero could have counted. Its energy hasn't been tested against measurement."], "structure": {"cell": {"a": 4.59, "b": 6.621, "c": 14.16}, "sites": [["Zr", "4g", 0, 0.2511, 0], ["Zr", "8l", 0, 0.2472, 0.3339], ["Rh", "2b", 0, 0.5, 0.5], ["Rh", "4i", 0, 0, 0.1586], ["Rh", "4j", 0.5, 0, 0.3157], ["Pt", "2c", 0.5, 0.5, 0]], "relaxed_in": "r²SCAN", "starting_structure": "a calculated one from the Alexandria database"}, "values": {"unscreened_plasma_energy_of_free_electrons_eV": 4.56, "least_unscreened_plasma_energy_over_polarisations_eV": 3.97, "polarisation_of_plasmon_and_onset": "along b", "lowest_plasmon_eV": 11.62, "interband_onset_eV": null, "reflectance_percent": {"450 nm": 36, "550 nm": 42, "633 nm": 54, "650 nm": 57}, "permittivity_at_633_nm": {"ε1": -4.7, "ε2": 10}, "dip_in_reflectance": {"wavelength_nm": 490, "reflectance_percent": 36}, "interband_ε2": {"0.5 eV": 135, "0.75 eV": 54, "1 eV": 31, "1.25 eV": 22, "1.5 eV": 17, "2 eV": 9.9, "3 eV": 11, "5 eV": 12}, "plasmonic_quality_−ε1/ε2_at_633_nm": 0.45, "colour_CIELAB": {"L*": 72, "a*": 9, "b*": 8, "C*": 12}, "sunlight_absorbed_by_an_opaque_piece_percent": 38, "daylight_through_a_10_nm_film_percent": 42, "width_of_hyperbolic_range_eV": 0.0, "absorption_of_a_small_sphere_in_water_um2_per_um3": {"400 to 700 nm": 19, "700 to 1350 nm": 5.1}, "mean_interband_ε2_from_800_to_2500_nm": 42}, "ground_state": {"method": "r²SCAN", "program": "dft", "energy_above_hull_meV_per_atom": 101, "magnetic_order": "none"}, "notes_on_the_results": {"notes": ["The free electrons' plasma energy is 4.56 eV (4.0 along a, 5.5 along b and 4.0 along c). The plasmon is given for light polarised along b, where the crystal conducts best. That polarisation's ε₁ first rises through zero at 2.29 eV, but with an ε₂ of 9.6 that is too damped to count as a plasmon. The lowest zero that is sharp, or has little loss, is the plasmon at 11.62 eV.", "Up to 8 eV, the mean ε₂ of the transitions between bands has a local peak of 20 at 4.1 eV. For light polarised along b, the ε₂ of the transitions between bands is already over 1 at 0.3 eV, the lowest energy that is looked at, so no onset is given. A clear window, in which it stays under 1 just above the plasmon, is looked for only where the plasmon lies under 5 eV.", "At 633 nm, depending on the polarisation, it reflects 54% along a, 52% along b and 57% along c, a contrast of 5 points.", "Between 0.5 and 5 eV, a small sphere of it in water absorbs with its most prominent peak at 2.23 eV, where its cross-section for each volume is 23 μm² per μm³ and ε is −1.4 + 8.8i for the polarisation that absorbs most. By 5 eV that cross-section has risen further, to 45. The sphere's plasmon needs ε₁ near −3.5 and a small ε₂.", "From 2.23 eV to 2.31 eV, ε₁ is negative for one polarisation and positive for another. But to count as hyperbolic it has to be larger in size than ε₂ in both, and no such range is 0.05 eV wide. Within that stretch it comes nearest at 2.27 eV, where ε is 0.66 + 9.1i along a, −0.21 + 9.7i along b and −0.74 + 8.7i along c."]}, "run_times": {"this_property": ["r²SCAN single point with independent-particle optics (12 atoms, 320 k-points, 160-point k-mesh for the optics, 214 bands, k·p interpolation between the k-points): 5.6 min on 4 vCPUs (Intel Xeon)."]}}